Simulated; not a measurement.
{"formula": "CoFeP4O12", "space_group": "C2/c", "property": "electronic permittivity and Born charges", "method": {"name": "HSE06 perturbation theory, with the ions held, on the structure from r²SCAN+U (U = 2.3 eV on Co and 2.5 eV on Fe), in its magnetic order", "program": "dft", "known_error": "In our tests of HSE06 on 15 magnetic insulators, beside four in which it gave no value or didn't finish, the electronic permittivity was typically 6% from the measured one, and no crystal's mean error was much over 10%, except in two compounds of Eu, whose values were 20 and 51% too high."}, "notes": ["The indices and the reflectance, at normal incidence, hold well below the gap and above the vibrations, and the polarisability is by Clausius and Mossotti's relation. A single permittivity is a mean over directions, and the single index and the reflectance follow from the mean electronic permittivity. The principal indices are listed lowest first, and the birefringence is their spread.", "Tensors have x along a and y in the plane of a and b, and a Born tensor is that of the atom at its site's listed position, with a row for each direction of the field. An element's sites are numbered in the structure's order.", "The structure's stability wasn't tested in HSE06.", "The remaining notes are on the crystal's structure and ground state.", "In our tests on oxides, the gap in r²SCAN with a U missed measured ones by 0.5 eV on average, and was about as often too wide as too narrow.", "r²SCAN+U can choose the wrong magnetic order, or give one to a crystal that really has none."], "values": {"electronic_permittivity": 2.67, "refractive_index": 1.63, "principal_refractive_indices": [1.622, 1.638, 1.639], "birefringence": 0.017, "reflectance_below_the_gap": 0.058, "electronic_polarisability_Å3_per_formula_unit": 18.5, "electronic_permittivity_tensor": [[2.63, 0, 0], [0, 2.69, 0], [0, 0, 2.68]], "born_charges_e": [{"site": "Co", "mean": 2.37, "tensor": [[2.34, 0.04, -0.18], [-0.07, 2.33, 0.04], [-0.31, 0.39, 2.45]]}, {"site": "Fe", "mean": 2.59, "tensor": [[2.37, 0, -0.27], [0, 2.64, 0], [0.04, 0, 2.76]]}, {"site": "P1", "mean": 3.67, "tensor": [[3.56, 0.35, 0.11], [-0.37, 3.94, 0.2], [0.15, -0.46, 3.52]]}, {"site": "P2", "mean": 3.68, "tensor": [[3.54, -0.64, 0.39], [0.03, 3.78, 0.22], [0.28, 0.2, 3.72]]}, {"site": "O1", "mean": -1.56, "tensor": [[-1.2, -0.55, 0.39], [-0.38, -1.93, 0.57], [0.29, 0.76, -1.54]]}, {"site": "O2", "mean": -1.63, "tensor": [[-2.0, -0.05, 0.3], [-0.36, -1.33, 0.44], [0.36, 0.2, -1.54]]}, {"site": "O3", "mean": -1.74, "tensor": [[-1.62, 0.76, -0.57], [0.8, -2.07, 0.87], [-0.53, 0.74, -1.54]]}, {"site": "O4", "mean": -1.73, "tensor": [[-1.41, 0.64, -0.62], [0.55, -1.92, 0.88], [-0.59, 0.97, -1.87]]}, {"site": "O5", "mean": -1.64, "tensor": [[-2.15, -0.62, 0.06], [-0.46, -1.51, 0.38], [-0.11, 0.24, -1.28]]}, {"site": "O6", "mean": -1.53, "tensor": [[-1.07, 0.19, 0.15], [0.2, -1.45, -0.69], [0.28, -0.73, -2.08]]}]}, "structure": {"cell": {"a": 11.861, "b": 8.359, "c": 9.96, "beta": 118.56}, "sites": [["Co", "4c", 0.25, 0.25, 0], ["Fe", "4e", 0, 0.5524, 0.25], ["P", "8f", 0.01, 0.2348, 0.4773], ["P", "8f", 0.195, 0.0065, 0.6968], ["O", "8f", 0.0344, 0.3757, 0.4069], ["O", "8f", 0.0482, 0.2561, 0.918], ["O", "8f", 0.0756, 0.1093, 0.1538], ["O", "8f", 0.142, 0.1399, 0.5658], ["O", "8f", 0.2044, 0.4168, 0.824], ["O", "8f", 0.2322, 0.0761, 0.8479]], "relaxed_in": "r²SCAN+U (U = 2.3 eV on Co and 2.5 eV on Fe)", "starting_structure": "a guess, made by putting other elements into another crystal's structure, and relaxing or resizing it with learned potentials"}, "ground_state": {"method": "r²SCAN+U", "program": "dft", "energy_above_hull_meV_per_atom": 0, "magnetic_order": "antiferromagnetic"}, "run_times": {"this_property": ["HSE06 single point (72 atoms, 9 k-points, spin-polarised): 84 min on 16 vCPUs (Intel Xeon).", "HSE06 DFPT permittivity and Born charges with their ground state (72 atoms, 9 k-points, further k-points of its own for the field's response, spin-polarised): 54 min on 32 vCPUs (Intel Xeon).", "Together these used 51 vCPU-hours."]}}